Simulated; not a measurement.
{"material": "amorphous Hf₈₄Nb₁₆ oxide", "nominal_atomic_percent": {"Hf": 27.27, "Nb": 5.19, "O": 67.53}, "how_its_cells_were_made": "The learned potential PET-MAD-S 1.6 cooled 6 melts of about 101 atoms (starting temperature 4000 to 4400 K) at 88 to 96 K/ps, with its pressure corrected to DFT's, to 45% of their starting temperature, and then to 300 K in a few ps. VASP, in r²SCAN+rVV10 without spin, then relaxed each glass's atoms and volume at 0 K. Springs kept the hot anions from pairing. So fast a quench leaves more disorder than a real glass has, and the composition may really crystallise or unmix.", "cell": "Number 5 of 6. One cell's values scatter about the glass's.", "atoms_in_the_cell": {"Hf": 27, "Nb": 6, "O": 69}, "structure": {"method": "A learned potential's quench, last relaxed in r²SCAN+rVV10 by our DFT code.", "cubic_cell_side_angstrom": 10.705, "positions_angstrom": {"Hf": [[8.28, 5.24, 10.16], [4.66, 6.87, 10.69], [5.75, 1.67, 6.49], [7.91, 2.39, 8.93], [2.71, 1.6, 3.62], [10.51, 0.08, 10.0], [6.1, 7.3, 7.77], [9.97, 3.37, 1.73], [7.79, 0.03, 1.31], [2.72, 9.05, 9.47], [8.8, 10.59, 6.39], [9.12, 5.7, 6.78], [5.02, 3.73, 8.82], [10.15, 8.27, 1.25], [3.98, 4.96, 2.51], [3.67, 6.84, 5.08], [0.17, 3.32, 9.25], [1.31, 6.04, 10.68], [9.08, 8.19, 8.91], [6.63, 4.55, 5.3], [10.49, 3.28, 5.1], [4.59, 10.04, 1.55], [6.41, 2.73, 2.69], [1.52, 6.53, 7.42], [0.5, 6.39, 3.84], [5.92, 10.39, 9.17], [10.36, 0.17, 3.51]], "Nb": [[1.6, 9.42, 5.76], [8.44, 8.16, 4.07], [5.14, 9.81, 5.17], [2.18, 2.19, 6.93], [7.02, 6.05, 2.21], [2.71, 1.51, 10.52]], "O": [[0.38, 5.2, 5.95], [7.64, 0.78, 10.14], [7.12, 6.16, 6.35], [1.99, 0.39, 6.69], [5.96, 0.93, 1.9], [8.63, 5.01, 1.43], [10.45, 8.47, 3.29], [9.16, 3.25, 10.52], [6.88, 7.15, 3.83], [5.05, 10.52, 7.22], [6.7, 0.11, 5.29], [10.11, 10.57, 1.45], [7.92, 6.56, 8.54], [2.02, 8.66, 7.53], [7.2, 8.99, 8.32], [0.42, 2.89, 7.06], [8.31, 2.03, 2.13], [9.39, 6.68, 4.79], [9.62, 1.33, 5.09], [3.01, 0.77, 1.67], [8.41, 7.52, 2.01], [6.77, 3.88, 9.78], [5.81, 1.74, 8.73], [10.52, 4.51, 3.39], [3.27, 8.93, 4.96], [2.54, 5.92, 3.61], [10.47, 9.73, 5.44], [3.55, 8.51, 0.68], [6.31, 3.63, 7.14], [8.36, 10.02, 3.26], [9.14, 4.3, 8.37], [9.77, 9.92, 8.1], [8.69, 4.03, 5.65], [6.23, 9.56, 0.48], [3.99, 2.78, 7.13], [4.12, 0.83, 4.9], [1.61, 10.58, 4.0], [8.08, 8.79, 5.79], [9.86, 6.76, 10.34], [0.68, 4.23, 0.5], [5.1, 5.79, 8.88], [6.74, 6.43, 0.21], [7.41, 4.54, 3.44], [5.79, 4.33, 1.66], [5.18, 9.4, 3.33], [0.99, 5.15, 8.8], [4.06, 0.06, 10.12], [4.92, 5.35, 4.42], [10.27, 7.22, 7.55], [9.85, 1.59, 8.83], [7.71, 1.33, 7.2], [2.09, 2.6, 8.86], [8.89, 9.29, 10.61], [2.54, 7.01, 9.35], [0.42, 2.06, 3.05], [6.14, 2.63, 4.67], [1.46, 7.43, 5.4], [0.78, 1.78, 0.22], [1.95, 2.8, 5.09], [5.1, 6.7, 2.03], [3.23, 5.54, 0.67], [1.75, 0.15, 9.36], [5.27, 8.0, 6.03], [3.95, 3.0, 2.9], [4.8, 8.42, 9.07], [0.8, 8.82, 10.41], [3.31, 5.95, 6.72], [0.72, 6.74, 1.78], [3.96, 2.87, 10.43]]}}, "density": {"method": "The volume that VASP's r²SCAN+rVV10 gave after the learned potential's quench.", "known_error": "It was 4% from the measured density (root mean square) in 45 oxide glasses and dense films.", "g_per_cm3": 8.77}, "thermal_conductivity": {"method": "Calculated by the harmonic theory of Allen and Feldman, in r²SCAN+rVV10 without spin, by our plane-wave PAW DFT code. That relaxed the cell's atoms again at its volume, to 0.003 eV/Å, and found its force constants by perturbation theory, at 500 eV and Γ. They were interpolated to 4×4×4 wavevectors, with the long-ranged forces of the Born charges. A mode's diffusivity sums its couplings to the others by the heat flux, and we gave that sum's delta function a Gaussian's standard deviation of 1.1 meV, which is four spacings of the lower half of the modes. The modes have Bose–Einstein statistics, and the structure is frozen at every temperature. Anharmonicity, the long free paths of sound waves, any electrons' heat and a film's interfaces are left out.", "known_error": "It usually reads low, and it failed its check on films. For about 55 bulk oxide glasses at room temperature, it gave a median 0.8 of the measured value, and 0.65 to 1.1 for eight in ten. About a quarter of those were measured as diffusivities, which we multiplied by our own heat capacities. For 19 oxide and nitride films the median was 0.8 too, but that range was 0.5 to 1.6, and it predicted the changes between one laboratory's films no better than assuming none. In–Zn and In–Ga–Zn oxides read 0.45 to 0.75, and no oxide of Hf or Zr could be checked. Other temperatures are nearly unchecked, and the cold values can be much lower still, as Si₃N₄'s was at 100 K.", "at_300_k_w_per_m_k": 0.877, "along_x_y_and_z_at_300_k_w_per_m_k": [0.835, 0.901, 0.896], "by_temperature_w_per_m_k": {"100 K": 0.409, "150 K": 0.578, "200 K": 0.709, "250 K": 0.807, "300 K": 0.877, "400 K": 0.967, "500 K": 1.02, "600 K": 1.05}}, "dielectric_response": {"method": "Perturbation theory in r²SCAN+rVV10 by our DFT code, on a shifted 2×2×2 mesh, with the ions' part from the harmonic modes at Γ. One soft mode can dominate that part in a cell.", "known_error": "These weren't themselves checked against measurements. In 356 oxide cells both constants were a median 2% above those of a method in VASP, whose static constant erred by about 25% against measured oxides. That one was 1.6 to 1.8 times too high for five of nine films with much La or Zr, and only 0.4 to 0.6 of the four highest measured constants, those of Nb₂O₅, SrTa₂O₆, LaLuO₃ and a bismuth borate.", "electronic_dielectric_constant": 4.65, "static_dielectric_constant": 21.9, "mean_born_charges_e": {"Hf": 5.14, "Nb": 6.03, "O": -2.54}}, "run_times": ["r²SCAN+rVV10 relaxation, perturbation theory with a field and Allen–Feldman sums in our DFT code (102 atoms): 812 s on 16 vCPUs (AMD EPYC)."]}